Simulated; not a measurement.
{"formula": "CsInTe2", "space_group": "C2/c", "property": "the gap in a hybrid made for molecules, with unscreened exchange at long range", "method": {"name": "a long-range corrected hybrid, starting from the crystal as relaxed in r²SCAN+rVV10", "program": "dft", "settings": {"hybrid": "LC-wPBE"}, "run_in": "LC-ωPBE", "as_run": ["The DFT code calculated the crystal as relaxed in r²SCAN+rVV10, with no atom moved, in LC-ωPBE, which has no exact exchange at short range and 100% at long range, on PBE."], "in_general": "CAM-B3LYP (Yanai et al., 2004) and LC-ωPBE (Vydrov and Scuseria, 2006) lack a crystal's screening. Spin–orbit coupling and zero-point motion are left out. Allowing for those, in our tests CAM-B3LYP's gaps were 1 to 3 eV too wide in semiconductors and main-group oxides, and LC-ωPBE's 4 to 5, reaching 5 and 7 with partly filled d shells. CAM-B3LYP was within about 1 eV in alkali halides and alkaline-earth fluorides. The DFT code gives the levels and the moments. Our own scripts find the band edges, taking levels between the k-mesh's points from a like hybrid of shorter range.", "caveats": ["Spin–orbit coupling, which is left out, may narrow this gap. In our tests on 257 tellurides, pooled over methods from PBE and r²SCAN to hybrids and G₀W₀, it took 0.2 eV off the gap in the median, and up to 0.6."]}, "notes": ["The DFT code calculated the crystal as relaxed in r²SCAN+rVV10, with no atom moved, in LC-ωPBE, which has no exact exchange at short range and 100% at long range, on PBE."], "values": {"band_gap_by_LC-ωPBE_in_eV": 6.78}, "structure": {"cell": {"a": 12.387, "b": 12.387, "c": 18.161, "beta": 99.83}, "sites": [["Cs", "8f", 0.0354, 0.1874, 0.3966], ["Cs", "8f", 0.2158, 0.4368, 0.1125], ["In", "8f", 0.1028, 0.1871, 0.6647], ["In", "8f", 0.1463, 0.4368, 0.8334], ["Te", "4e", 0, 0.4209, 0.25], ["Te", "4e", 0, 0.9542, 0.25], ["Te", "8f", 0.0471, 0.3127, 0.9314], ["Te", "8f", 0.2042, 0.0606, 0.5679], ["Te", "8f", 0.2337, 0.188, 0.2513]], "relaxed_in": "r²SCAN+rVV10", "starting_structure": "a measured one from the Crystallography Open Database"}, "notes_on_the_results": {"notes": ["Band gap (LC-ωPBE): 6.78 eV, indirect, from the zone-boundary point k = (0.5, 0.5, 0) to Γ. The least direct gap is 6.80 eV, at Γ. Spin–orbit coupling, which is left out, may narrow this gap. In our tests on 257 tellurides, pooled over methods from PBE and r²SCAN to hybrids and G₀W₀, it took 0.2 eV off the gap in the median, and up to 0.6. r²SCAN+rVV10's own gap is 1.91 eV, and direct. Here k is in the reciprocal axes of the conventional cell."]}, "run_times": {"this_calculation": ["LC-ωPBE single point (32 atoms, 4 k-points): 6.2 min on 32 vCPUs (AMD EPYC).", "The DFT code, double-range-separated hybrid single point with band energies (32 atoms, 4 k-points, bands at 3 k-points): 8.0 min on 32 vCPUs (AMD EPYC).", "Together these used 7.6 vCPU-hours."]}}